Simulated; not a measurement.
{"formula": "Tl2PtF5", "space_group": "Immm", "property": "band gap", "method": {"name": "HSE06, without phonons or spin–orbit coupling", "program": "dft", "known_error": "In our one test on a magnet of a 4d or 5d metal HSE06's gap was about 2 eV wider than the measured one, and in 44 magnetic insulators of 3d metals it missed by 0.7 eV on average."}, "notes": ["Whether the gap is direct is judged in the zone of the magnetic cell, which is twice as large as the crystal's primitive cell and folds its bands.", "Spin–orbit coupling, which is left out, may narrow this gap.", "In our tests on 202 insulators with thallium, it took 0.15 eV off the gap in the median, and up to 1.0.", "Excitations within a partly filled d shell can absorb light far below this gap.", "HSE06 with spin–orbit coupling isn't set up here for magnets.", "The remaining notes are on the crystal's structure and ground state.", "r²SCAN can choose the wrong magnetic order, or give one to a crystal that really has none."], "caution": "The crystal's structure or ground state is in some doubt; see the notes after the results.", "values": {"band_gap_eV": 2.58, "gap_type": "direct", "least_direct_gap_eV": 2.58, "band_gap_with_spin_orbit_eV": null, "sizes_of_the_largest_moments_within_atomic_spheres_μB": {"Pt": 0.46}}, "structure": {"cell": {"a": 4.503, "b": 5.923, "c": 11.07}, "sites": [["Tl", "4i", 0, 0, 0.3453], ["Pt", "2a", 0, 0, 0], ["F", "2b", 0, 0.5, 0.5], ["F", "8l", 0, 0.2296, 0.1303]], "relaxed_in": "r²SCAN", "starting_structure": "a calculated one from the Alexandria database"}, "ground_state": {"method": "r²SCAN", "program": "dft", "energy_above_hull_meV_per_atom": 99, "band_gap_eV": 1.15, "magnetic_order": "antiferromagnetic"}, "notes_on_the_results": {"notes": ["The remaining notes are on the crystal's structure and ground state.", "The ground state leaves out spin–orbit coupling, which is strong on Pt, and can change or remove the moments, and with them the order and any gap."]}, "run_times": {"this_property": ["HSE06 single point with band energies (16 atoms, 3×3×3 k-mesh, bands at 9 k-points, spin-polarised): 33 s on 16 vCPUs (Intel Xeon)."]}}